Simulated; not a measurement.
{"formula": "La2Fe3Si5", "space_group": "Ibam", "property": "magnetic ground state among collinear orders", "method": {"name": "r²SCAN", "program": "dft", "known_error": "On metals of V to Ni other than oxides and halides in our tests, it told rightly whether a magnet has a net moment or is an antiferromagnet in 82 of 96, made strong magnets' net moments 14% too large on average, and gave moments to 13 of 22 that have no magnetic order. Its competing phases and elements may have used any of our builds. Put on one zero, their energies agreed within 0.13 meV per atom in nine of ten, but about one magnetic run in fifty ended in another state."}, "notes": ["The moments are spins alone, and a site's is that within a sphere whose radius is about 0.4 of its atom's shortest bond.", "A label such as Fe1 counts that element's sites, in the structure's order.", "r²SCAN puts the magnetic metals Cr, Fe and Co too low in energy beside many of their compounds, so one that has been made can seem unstable, most of all where that element is among its competing phases.", "Plain r²SCAN's moments in the antiferromagnetic metals that we tested were about right where the measured ones are large, but 1 to 2 μB too high where those are about 2 μB or less. Plain r²SCAN also gives moments, small or large, to many metals that have no magnetic order."], "caution": "Some of these results are doubtful; see the notes after them.", "structure": {"cell": {"a": 9.79, "b": 12.137, "c": 5.628}, "sites": [["La", "8j", 0.2338, 0.3682, 0], ["Fe", "4a", 0, 0, 0.25], ["Fe", "8j", 0.0939, 0.6392, 0], ["Si", "4b", 0.5, 0, 0.25], ["Si", "8g", 0, 0.2203, 0.25], ["Si", "8j", 0.1566, 0.1036, 0]], "relaxed_in": "r²SCAN", "starting_structure": "a guess, made by putting other elements into a known structure and scaling its cell"}, "values": {"magnetic_order": "antiferromagnetic", "kind_of_order_is_decided_in_this_method": true, "net_moment_μB_per_formula_unit": 0.0, "site_moments_μB": {"La": [0.09, -0.09, 0.03, -0.03], "Fe1": [2.32, -2.32], "Fe2": [1.97, -1.97], "Si2": [0.04, -0.04], "Si3": [0.04, -0.04]}, "list_of_orders": [{"order": "the ground state's order (spins opposed in none of the Fe1–Fe1 pairs at 2.82 Å, none of the Fe2–Fe2 pairs at 3.42 Å, all at 3.90 Å, half of the Fe1–Fe2 pairs at 4.51 Å and none at 4.67 Å)", "energy_meV_per_magnetic_atom": -57}, {"order": "spins opposed in none of the Fe1–Fe1 pairs at 2.82 Å, none of the Fe2–Fe2 pairs at 3.42 Å, all at 3.90 Å, half of the Fe1–Fe2 pairs at 4.51 Å and half at 4.67 Å", "energy_meV_per_magnetic_atom": -30}, {"order": "spins opposed in none of the Fe1–Fe1 pairs at 2.82 Å, none of the Fe2–Fe2 pairs at 3.42 Å, none at 3.90 Å, all of the Fe1–Fe2 pairs at 4.51 Å and none at 4.67 Å", "energy_meV_per_magnetic_atom": -21}, {"order": "spins opposed in all of the Fe1–Fe1 pairs at 2.82 Å, none of the Fe2–Fe2 pairs at 3.42 Å, all at 3.90 Å, half of the Fe1–Fe2 pairs at 4.51 Å and half at 4.67 Å", "energy_meV_per_magnetic_atom": -4.2}, {"order": "parallel spins", "energy_meV_per_magnetic_atom": 0}]}, "ground_state": {"method": "r²SCAN", "program": "dft", "energy_above_hull_meV_per_atom": 51}, "notes_on_the_results": {"notes": ["By their coarse meshes of k-points, the list's energies can be several meV off.", "Spins are parallel out to 3.36 Å, and opposed in all of the Fe2–Fe2 pairs at 3.85 Å and in all at 4.40 Å.", "This is the lowest state found from 25 collinear starts. The list's distances and energies, per Fe, are from rougher runs with fewer k-points, on the structure relaxed from parallel spins. With the two compared states relaxed and with the full k-points, this state lies 66 meV per Fe below parallel spins. The list leaves out further states, from −11.5 up.", "In its magnetic order, a distortion strains the crystal by up to 0.2% and shifts atoms by up to 0.03 Å, which is averaged out in the structure that is given."]}}